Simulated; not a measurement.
{"formula": "La5MnOs3O16", "space_group": "P-1", "property": "Bader charges", "method": {"name": "r²SCAN+U (U = 1.7 eV on Mn), with Bader's analysis of the density", "program": "our DFT code", "known_error": "In our tests on over 100 crystals, our DFT code's and VASP's mean charges of an element differed by 0.01 e in the median, and by about 0.3 e at most, in perchlorates, where our DFT code's match a calculation with all the electrons."}, "notes": ["Sites are numbered by element in the order of the structure's list, and are given only where an element's atoms differ by 0.05 e or more.", "A Bader charge is not an oxidation state: in a salt it's usually smaller, and in an alloy it also counts how the atoms share the space.", "Our own script averages the atoms' charges, and gives any maximum of the density on a bond between two like atoms of a non-metal or metalloid to those atoms.", "The values leave out spin–orbit coupling.", "The remaining notes are on the crystal's structure and ground state.", "With spin–orbit coupling a gap in r²SCAN+U is usually too narrow, so it needn't be nearer the real one than the gap without.", "The magnetic orders were compared without spin–orbit coupling, which is strong on Os, and can change which is lowest.", "r²SCAN+U can choose the wrong magnetic order, or give one to a crystal that really has none."], "caution": "The crystal's structure or ground state is in some doubt; see the notes after the results.", "values": {"mean_charges_e": {"La": 2.2, "Mn": 1.57, "Os": 2.21, "O": -1.2}, "charges_of_unlike_sites_e": {"La1": 2.28, "La2": 2.17, "La3": 2.19, "Os1": 2.26, "Os2": 2.19, "O1": -1.19, "O2": -1.26, "O3": -1.17, "O4": -1.21, "O5": -1.27, "O6": -1.17, "O7": -1.07, "O8": -1.27}, "mean_basin_volumes_Å3": {"La": 17.8, "Mn": 9.2, "Os": 10.4, "O": 12.3}}, "structure": {"cell": {"a": 5.665, "b": 5.672, "c": 10.17, "alpha": 93.97, "beta": 93.65, "gamma": 90.82}, "sites": [["La", "1a", 0, 0, 0], ["La", "2i", 0.0312, 0.5043, 0.7078], ["La", "2i", 0.4911, 0.972, 0.296], ["Mn", "1h", 0.5, 0.5, 0.5], ["Os", "1b", 0, 0, 0.5], ["Os", "2i", 0.4476, 0.4462, 0.1074], ["O", "2i", 0.0771, 0.0763, 0.6877], ["O", "2i", 0.1782, 0.2912, 0.4665], ["O", "2i", 0.2137, 0.6897, 0.1309], ["O", "2i", 0.2303, 0.2234, 0.1751], ["O", "2i", 0.2962, 0.8179, 0.4953], ["O", "2i", 0.3014, 0.779, 0.8688], ["O", "2i", 0.3165, 0.3087, 0.9317], ["O", "2i", 0.4607, 0.4604, 0.7032]], "relaxed_in": "r²SCAN+U (U = 1.7 eV on Mn)", "starting_structure": "a calculated one from the Materials Project"}, "ground_state": {"method": "r²SCAN+U", "program": "our DFT code", "energy_above_hull_meV_per_atom": 0, "magnetic_order": "antiferromagnetic"}, "notes_on_the_results": {"notes": ["The remaining notes are on the crystal's structure and ground state.", "The ground state's band edges weren't searched for again with spin–orbit coupling, so its gap with that may be too wide.", "The crystal has moments on Os, which has no U, and in our tests on such compounds the gap in r²SCAN+U was typically a third of HSE06's."]}, "run_times": {"this_property": ["Our DFT code, r²SCAN+U single point with Bader charges (50 atoms, 64 k-points, spin-polarised): 6.7 min on 16 vCPUs (AMD EPYC)."]}}